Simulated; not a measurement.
{"formula": "K2HfCl2F4", "space_group": "C2/m", "property": "effective masses", "method": {"name": "r²SCAN without spin–orbit coupling or phonons, as the bare bands' conductivity masses, averaged over each edge's carriers at 300 K", "program": "Our DFT code and BoltzTraP2 26.3.1"}, "notes": ["A carrier's mass is the harmonic mean over directions.", "The distance to the next band is the least at one k-point, among the states within 0.1 eV of the edge.", "A density-of-states mass gives the effective density of states at 300 K, and can lie under the conductivity mass where a band isn't parabolic.", "Values are capped at 50 mₑ. A heavier mass is only rough, and the interpolation's noise can make it far too light.", "Coordinates of k are in the reciprocal axes of the conventional cell.", "The remaining notes are on the crystal's structure and ground state.", "The gap of a halide in r²SCAN is typically 25 to 35% too narrow, by our tests."], "caution": "Some of these results are doubtful; see the notes after them.", "structure": {"cell": {"a": 12.017, "b": 6.043, "c": 5.079, "beta": 94.13}, "sites": [["K", "4i", 0.3648, 0, 0.3545], ["Hf", "2a", 0, 0, 0], ["Cl", "4i", 0.1891, 0, 0.8236], ["F", "8j", 0.0488, 0.2395, 0.2503]], "relaxed_in": "r²SCAN", "starting_structure": "a calculated one from the Alexandria database"}, "values": {"electron_mass_mₑ": 6.2, "electron_masses_by_direction_mₑ": {"at 24° from [10−1]": 3.5, "at 20° from [101]": 8.5, "along b": 12}, "electron_density_of_states_mass_mₑ": 5.4, "effective_density_of_conduction_states_at_300_K_per_cm3": 3.1e+20, "conduction_bottom_at": "Γ", "distance_to_the_next_conduction_band_eV": 0.04, "hole_mass_mₑ": 18, "hole_masses_by_direction_mₑ": {"along b": 9.1, "at 10° from the normal to the ab plane": 27, "at 10° from a": "over 50"}, "hole_density_of_states_mass_mₑ": 18, "effective_density_of_valence_states_at_300_K_per_cm3": 1.9e+21, "valence_top_at": "zone-boundary point k = (1, 0, 0)", "distance_to_the_next_valence_band_eV": 0.0}, "ground_state": {"method": "r²SCAN", "program": "our DFT code", "energy_above_hull_meV_per_atom": 44, "magnetic_order": "none"}, "repeats": [{"of": "a calculation of effective masses", "report": ["Carrier masses, on the structure that our DFT code relaxed, by BoltzTraP2 on VASP's bands in r²SCAN without spin–orbit coupling, whose gap is 6.25 eV. They are averaged over the carriers in all of a band edge's valleys at 300 K, with one relaxation time. Below, k is in the reciprocal axes of the conventional cell.", "Electrons, whose edge lies at Γ: 3.65 mₑ at 24° from [10−1], 8.72 at 20° from [101] and 12.0 along b, with a harmonic mean of 6.36. Their density-of-states mass, with all bands and valleys, is 5.51 mₑ. At the edge's own wavevector, the next band lies 0.10 eV higher. Among the states within 0.1 eV of the edge, that vertical distance falls to about 0.04 eV.", "Holes, whose edge lies at the zone-boundary point k = (1, 0, 0): 9.32 mₑ along b, 26.3 at 8° from the normal to the ab plane and 55 at 8° from a, with a harmonic mean of 18.4. Their density-of-states mass, with all bands and valleys, is 17.1 mₑ. At the edge's own wavevector, the next band lies 0.17 eV lower. Among the states within 0.1 eV of the edge, that vertical distance falls to zero.", "A mass over 50 mₑ is only rough, and the interpolation's noise can make it far too light.", "Each run chooses its own uniform k-mesh, which here has 288 points, so part of any difference from another run may be the mesh's."], "run_times": {"this_calculation": ["BoltzTraP2, band interpolation and Boltzmann transport (9 atoms, 6 bands, 359 irreducible k-points): 5 s on 4 vCPUs (AMD EPYC)."]}}], "notes_on_the_results": {"notes": ["Holes, whose edge lies at the zone-boundary point k = (1, 0, 0): 9.13 mₑ along b, 26.9 at 10° from the normal to the ab plane and 54 at 10° from a, with a harmonic mean of 18.2. Their density-of-states mass, with all bands and valleys, is 17.7 mₑ. At the edge's own wavevector, the next band lies 0.17 eV lower. Among the states within 0.1 eV of the edge, that vertical distance falls to zero.", "HSE06 puts the valence top at Γ, so the holes' masses may differ from these."], "on_the_method": {"known_error": "We have no test on bands as narrow as its electrons' and holes', whose masses depend strongly on the functional, and whose real carriers often hop as small polarons."}}, "run_times": {"this_property": ["Our DFT code, r²SCAN single point with band energies, 3 runs (9 atoms, 48 k-points): from 9 s (bands at 1 k-point) to 25 s (bands at 85 k-points) on 4 vCPUs (Intel Xeon), summing to 45 s.", "Our DFT code, r²SCAN single point with band energies, 3 runs (9 atoms, 48 k-points): from 14 s (bands at 294 k-points) to 22 s (bands at 320 k-points) on 16 vCPUs (Intel Xeon), summing to 55 s.", "BoltzTraP2, band interpolation and Boltzmann transport (9 atoms, 7 bands, 361 irreducible k-points): 5 s on 4 vCPUs (AMD EPYC).", "Together these used 18 vCPU-minutes."]}}